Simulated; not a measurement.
{"formula": "K2HgCdBr6", "space_group": "R3", "property": "orbital make-up of the electronic states", "method": {"name": "r²SCAN+rVV10, with Löwdin's projections of the states", "program": "our DFT code", "known_error": "In our tests on 61 crystals, our DFT code and VASP agreed within 0.05 eV on a centre and 1 point on a share nine times in ten, but another choice of orbitals often changes a share by 10 to 60% of itself, and typically moves a centre by 0.1 eV, or by 0.3 for an early metal's d and 0.7 for a metal's p."}, "notes": ["Our DFT code projects the states on free atoms' orbitals, made orthogonal by Löwdin's method, and our own script averages over energy, so counts and shares are approximate.", "A shell's centre is the mean energy of the middle 80% of its filled states, over all its element's atoms, and its marks are the means around their 10% and 90% points. Its count includes its share of the bonds, so a formally empty shell has one too.", "In our tests against measurement (in arXiv:1505.05245 and arXiv:2007.11150), r²SCAN put the d states of Zn and Cd 1.6 to 3.2 eV too high.", "Energies are from the valence-band top, and states are counted down to −17 eV. A shell may have gaps between its marks, so its centre is a mean and needn't be a level. Weight in a distant band can pull a mark far out, and the centre too.", "The shares of the highest filled and the lowest empty state are means over any states that are degenerate with them. Those within 0.3 eV can differ, since a flatter band nearby can outweigh that state.", "These states are calculated without spin–orbit coupling, which would split Br 4p and Hg 5d.", "The remaining notes are on the crystal's structure and ground state.", "The gap of a halide in r²SCAN+rVV10 is typically 25 to 35% too narrow, by our tests."], "caution": "Some of these results are doubtful; see the notes after them.", "values": {"filled_shells": {"K 3p": {"electrons_per_atom": 6.0, "centre_eV": -12.21, "lower_mark_eV": -12.3, "upper_mark_eV": -12.1}, "Hg 5d": {"electrons_per_atom": 10.0, "centre_eV": -5.69, "lower_mark_eV": -6.0, "upper_mark_eV": -4.6}, "Cd 4d": {"electrons_per_atom": 10.0, "centre_eV": -7.41, "lower_mark_eV": -7.5, "upper_mark_eV": -7.3}, "Br 4p": {"electrons_per_atom": 5.6, "centre_eV": -1.42, "lower_mark_eV": -3.4, "upper_mark_eV": -0.5}}, "shares_within_0.3_eV_of_the_valence_band_top_percent": {"Br 4p": 90, "Hg 5d": 7, "Cd 4d": 2, "the rest": 1}, "shares_within_0.3_eV_of_the_conduction_band_bottom_percent": {"Br 4p": 32, "the rest": 68}, "shares_of_the_highest_filled_state_percent": {"Br 4p": 89, "Hg 5d": 8, "Cd 4d": 3}, "shares_of_the_lowest_empty_state_percent": {"Br 4p": 31, "the rest": 69}}, "structure": {"cell": {"a": 7.725, "c": 18.312}, "sites": [["K", "3a", 0, 0, 0], ["K", "3a", 0, 0, 0.4982], ["Hg", "3a", 0, 0, 0.235], ["Cd", "3a", 0, 0, 0.7342], ["Br", "9b", 0.0839, 0.7474, 0.8112], ["Br", "9b", 0.0868, 0.3433, 0.3116]], "relaxed_in": "r²SCAN+rVV10", "starting_structure": "a calculated one from the Alexandria database"}, "ground_state": {"method": "r²SCAN+rVV10", "program": "our DFT code", "energy_above_hull_meV_per_atom": 52, "magnetic_order": "none"}, "notes_on_the_results": {"notes": ["The highest energy at which K 3p holds most of the states is −12.13 eV, and the next band begins 4.55 eV above that.", "The rest of the states lies in shells that aren't named, such as most elements' outer s, or in no orbital, as between the atoms. At the conduction-band bottom it is so large that the named shells are a poor description. Most metals' empty p shells aren't projected on, so their neighbours' counts and shares take in part of that weight."]}, "run_times": {"this_property": ["Our DFT code, r²SCAN+rVV10 single point with density of states (10 atoms, 4×4×4 k-mesh, 9×9×9 k-mesh for the density of states): 47 s on 16 vCPUs (Intel Xeon)."]}}